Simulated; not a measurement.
{"formula": "La4Bi3Sb", "space_group": "P2/c", "property": "electric field gradients and quadrupole couplings", "method": {"name": "r²SCAN+rVV10", "program": "dft", "known_error": "In our tests on 74 crystals, 83 quadrupole couplings of various elements lay typically 10% from the measured ones, and within 25% four times in five, though small ones can be far off."}, "notes": ["Spin–orbit coupling is left out, which can move the gradients at and beside Bi and Sb. In our tests it moved some heavy elements' by next to nothing, and Bi's in Bi₂Se₃ by over half."], "caution": "Some of these results are doubtful; see the notes after them.", "structure": {"cell": {"a": 8.084, "b": 9.337, "c": 8.084, "beta": 109.47}, "sites": [["La", "4g", 0.2511, 0.1268, 0.0018], ["La", "4g", 0.2532, 0.3767, 0.4996], ["Bi", "2e", 0, 0.1252, 0.25], ["Bi", "2e", 0, 0.6249, 0.25], ["Bi", "2f", 0.5, 0.8748, 0.25], ["Sb", "2f", 0.5, 0.3752, 0.25]], "relaxed_in": "r²SCAN+rVV10", "starting_structure": "a calculated one from the Alexandria database"}, "values": {"sites": null}, "ground_state": {"method": "r²SCAN+rVV10", "program": "dft", "energy_above_hull_meV_per_atom": 1, "magnetic_order": "none"}, "notes_on_the_results": {"notes": ["The gradients are for atoms at rest. Vzz is the tensor's principal value of largest size, in 10²¹ V/m², and η its asymmetry. C_Q is the size of eQVzz/h, for ²⁰⁹Bi, which has spin 9/2 and Q = −422 mb (arXiv:2503.19488). A site's number counts its element's sites in the structure's order. None is given as a value, since a gradient at Bi didn't settle.", "At Bi1, Vzz = −1.78 towards a neighbouring La and η = 0.07, so ²⁰⁹Bi has C_Q = 18.2 MHz and its highest NQR line at 3.03 MHz. A coarser mesh of k-points changes it by 18%.", "At Bi2, Vzz = +1.35 towards a neighbouring La and η = 0.25, so ²⁰⁹Bi has C_Q = 13.8 MHz and its highest NQR line at 2.29 MHz. A coarser mesh of k-points changes it by 24%.", "The gradient at Bi3 didn't settle, since its Vzz of about −0.34 changes by 0.32 on a coarser mesh of k-points.", "By Löwdin's projections, Bi1's p orbital along the axis of Vzz holds 1.29 electrons, and the two across it 1.29 each on average; Bi2's p orbital along the axis of Vzz holds 1.29 electrons, and the two across it 1.29 each on average. These counts move charge from anions to cations, so they compare only between sites with like neighbours, and to about 0.03 electron. In our tests an imbalance of under 0.2 electron followed the gradient poorly.", "Vzz at other sites: La1 −0.24 (with η = 0.82, so of unsure sign), La2 +0.27, Sb −0.22. Vzz at Sb is unsure, since it changes much with the k-points.", "At another element's site that isn't called unsure, a coarser mesh of k-points may change the gradient by up to a quarter, or by 0.04 × 10²¹ V/m² where it is small.", "The remaining notes are on the crystal's structure and ground state.", "Spin–orbit coupling takes the ground state's density of states at the Fermi level from 0.07 to 0.14 per eV per atom."]}, "run_times": {"this_property": ["r²SCAN+rVV10 single point with electric field gradients, 2 runs (16 atoms, 800 eV cutoff): 69 s (160 k-points) and 2.2 min (360 k-points) on 16 vCPUs (AMD EPYC).", "r²SCAN+rVV10 single point (16 atoms, 160 k-points): 57 s on 16 vCPUs (Intel Xeon).", "Together these used 69 vCPU-minutes."]}}